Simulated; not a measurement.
{"formula": "C23H15NO", "space_group": "P-1", "property": "effective masses", "method": {"name": "r²SCAN+rVV10 without spin–orbit coupling or phonons, as the bare bands' conductivity masses, averaged over each edge's carriers at 300 K", "program": "The DFT code and BoltzTraP2 26.3.1"}, "notes": ["A carrier's mass is the harmonic mean over directions.", "The distance to the next band is the least at one k-point, among the states within 0.1 eV of the edge.", "A density-of-states mass gives the effective density of states at 300 K, and can lie under the conductivity mass where a band isn't parabolic.", "Coordinates of k are in the reciprocal axes of the conventional cell."], "caution": "Some of these results are doubtful; see the notes after them.", "structure": {"cell": {"a": 9.085, "b": 9.684, "c": 9.92, "alpha": 111.68, "beta": 90.71, "gamma": 113.04}, "sites": [["C", "2i", 0.0021, 0.215, 0.108], ["C", "2i", 0.0605, 0.1451, 0.86], ["C", "2i", 0.0915, 0.3442, 0.6816], ["C", "2i", 0.1048, 0.9293, 0.1943], ["C", "2i", 0.1166, 0.4391, 0.5993], ["C", "2i", 0.117, 0.217, 0.0142], ["C", "2i", 0.1624, 0.8575, 0.9485], ["C", "2i", 0.1558, 0.9852, 0.6377], ["C", "2i", 0.179, 0.1517, 0.7575], ["C", "2i", 0.1835, 0.2573, 0.6708], ["C", "2i", 0.2189, 0.933, 0.1013], ["C", "2i", 0.2288, 0.4423, 0.5052], ["C", "2i", 0.2688, -0.0064, 0.5535], ["C", "2i", 0.2997, 0.2634, 0.5797], ["C", "2i", 0.3203, 0.3523, 0.4941], ["C", "2i", 0.3236, 0.6162, 0.021], ["C", "2i", 0.3519, 0.2307, 0.8385], ["C", "2i", 0.3614, 0.6773, 0.1824], ["C", "2i", 0.3964, 0.0182, 0.1664], ["C", "2i", 0.3895, 0.2939, 0.9961], ["C", "2i", 0.3967, 0.1682, 0.5899], ["C", "2i", 0.4404, 0.6299, 0.9373], ["C", "2i", 0.4668, 0.2416, 0.7528], ["H", "2i", 0.0003, 0.3401, 0.7512], ["H", "2i", 0.0479, 0.2724, 0.2258], ["H", "2i", 0.0463, 0.5095, 0.6098], ["H", "2i", 0.0518, 0.8745, 0.6267], ["H", "2i", 0.1463, 0.9851, 0.3129], ["H", "2i", 0.1956, 0.558, 0.9721], ["H", "2i", 0.2487, 0.8563, 0.8737], ["H", "2i", 0.2464, 0.5143, 0.4398], ["H", "2i", 0.2703, 0.8885, 0.463], ["H", "2i", 0.4073, 0.3539, 0.4202], ["H", "2i", 0.4178, 0.0115, 0.2718], ["H", "2i", 0.4104, 0.5819, 0.818], ["H", "2i", 0.4442, 0.1484, 0.1871], ["H", "2i", 0.4661, 0.9648, 0.0931], ["H", "2i", 0.4901, 0.1767, 0.5217], ["O", "2i", 0.253, 0.661, 0.2576], ["N", "2i", 0.2785, 0.2879, 0.0799]], "relaxed_in": "r²SCAN+rVV10", "starting_structure": "a measured one from the Crystallography Open Database"}, "values": {"electron_mass_mₑ": 3.0, "electron_masses_by_direction_mₑ": {"at 14° from [110]": 1.4, "at 24° from [1−1−1]": 4.7, "at 21° from c": 16}, "electron_density_of_states_mass_mₑ": 3.7, "effective_density_of_conduction_states_at_300_K_per_cm3": 1.8e+20, "conduction_bottom_at": "zone-boundary point k = (0.5, −0.5, 0)", "distance_to_the_next_conduction_band_eV": 0.28, "hole_mass_mₑ": 11, "hole_masses_by_direction_mₑ": {"at 21° from the normal to the bc plane": 5.0, "at 17° from [1−1−1]": 16, "at 15° from [11−1]": 50}, "hole_density_of_states_mass_mₑ": 8.4, "effective_density_of_valence_states_at_300_K_per_cm3": 6.1e+20, "valence_top_at": "Γ", "distance_to_the_next_valence_band_eV": 0.03}, "ground_state": {"method": "r²SCAN+rVV10", "program": "dft", "energy_above_hull_meV_per_atom": 223, "magnetic_order": "none"}, "notes_on_the_results": {"notes": ["HSE06 puts the valence top at zone-boundary point k = (0.5, 0, −0.5), so the holes' masses may differ from these.", "The remaining notes are on the crystal's structure and ground state.", "Its volume ends 6% smaller than in the measured structure from which it began. The calculation leaves out thermal and zero-point expansion.", "In our tests on crystals of molecules, so narrow a gap in r²SCAN+rVV10 was typically 25 to 40% narrower than HSE06's, which may itself be too narrow."], "on_the_method": {"known_error": "We have no test on crystals of molecules or on bands as narrow as its electrons' and holes', whose masses depend strongly on the functional, and whose real carriers often hop as small polarons."}}, "run_times": {"this_property": ["r²SCAN+rVV10 single point with band energies, 5 runs (80 atoms, 18 k-points): from 66 s (bands at 265 k-points) to 1.7 min (bands at 290 k-points) on 16 vCPUs, summing to 6.7 min.", "BoltzTraP2, band interpolation and Boltzmann transport (80 atoms, 7 bands, 557 irreducible k-points): 4 s on 4 vCPUs (Intel Xeon).", "Together these used 1.8 vCPU-hours."]}}